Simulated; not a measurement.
{"formula": "HoNiSb", "space_group": "F-43m", "property": "the gap in a hybrid whose share of exact exchange follows the crystal's screening", "method": {"name": "a dielectric-dependent hybrid, starting from the crystal as relaxed in r²SCAN", "program": "dft", "run_in": "DD-r²SCANH", "in_general": "DD-r²SCANH is r²SCAN with a share 1/ε∞ of exact exchange at every range. Elements beyond Ni bring spin–orbit coupling, except beside some lanthanides. Zero-point motion, narrowing wide gaps by up to 1 eV, is omitted. Allowing for both, over 39 solids (Riemelmoser et al., 2026, Nat. Commun. 17, 8323) its mean error was 0.1 eV for gaps under 4.5 eV and 0.4 above. HSE06 rivals it only below 2 eV. The DFT code gives the permittivity and the levels, and our own scripts find the band edges among them.", "caveats": ["This hybrid has no fitted number, but its authors chose r²SCAN as its base by agreement with measured band gaps, and this crystal may have been among those compared.", "Our PAW files hold the 4f electrons of Ho in the core, as those of a trivalent ion, so its 4f moments and levels are left out unless a method treats that shell by name."]}, "notes": ["The DFT code calculated the crystal as relaxed in r²SCAN, with no atom moved, in the dielectric-dependent hybrid DD-r²SCANH, which here is r²SCAN with 6.0% exact exchange at every range.", "That share is the inverse of the electronic permittivity, which by perturbation theory in r²SCAN is 16.7.", "The 4f electrons of Ho are held in the core, so this is the gap between the other bands, and any 4f level inside it is missed. The hybrid's stated error wasn't measured on such crystals."], "values": {"band_gap_by_DD-r²SCANH_in_eV": 0.56, "excess_of_the_least_direct_gap_over_the_band_gap_by_DD-r²SCANH_in_eV": 0.96, "electronic_permittivity_by_r²SCAN": 16.68}, "structure": {"cell": {"a": 6.286}, "sites": [["Ho", "4a", 0, 0, 0], ["Ni", "4c", 0.25, 0.25, 0.25], ["Sb", "4b", 0.5, 0.5, 0.5]], "relaxed_in": "r²SCAN", "starting_structure": "a measured one from the Crystallography Open Database"}, "notes_on_the_results": {"notes": ["Band gap in DD-r²SCANH, without spin–orbit coupling: 0.56 eV, indirect, from Γ to X. The least direct gap is 1.52 eV, at a point near k = (0.17, 0.06, 0). Here k is in the reciprocal axes of the conventional cell.", "The DFT code can't include spin–orbit coupling with that core, and with Sb present the coupling may narrow the gap by some tenths of an eV or more."]}, "run_times": {"this_calculation": ["r²SCAN DFPT permittivity and Born charges with their ground state (3 atoms, 7×7×7 k-mesh, 10×10×10 non-uniform k-mesh for the field's response in a reduced basis): 72 s on 4 vCPUs (Intel Xeon).", "r²SCAN-based global hybrid single point (3 atoms, 6×6×6 k-mesh): 7 s on 16 vCPUs (AMD EPYC).", "r²SCAN-based global hybrid single point with band energies (3 atoms, 6×6×6 k-mesh, bands at 1 k-point): 12 s on 16 vCPUs (AMD EPYC).", "Together these used 9.9 vCPU-minutes."]}}